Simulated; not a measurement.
{"formula": "AuGeSb2", "space_group": "I-42d", "property": "Mössbauer parameters", "of": {"nucleus": "121Sb"}, "method": {"name": "r²SCAN+rVV10", "program": "dft", "known_error": "In our tests its isomer shifts missed 16 measured ones by 0.5 mm/s on average, and its quadrupole couplings missed 83 measured ones of various elements, three of them Sb's, by 10% in the median."}, "notes": ["The parameters are for atoms at rest. Velocities are for the γ ray of 37.13 keV. The coupling is eQVzz, for the ground level's tabulated quadrupole moment Q of −543 mb (Stone, IAEA, INDC(NDS)-0833, 2021).", "The isomer shift is against InSb, from the density at the nucleus by a straight line that is fitted to the measured shifts of 16 sites. In our tests that line put InSb itself at +0.47 mm/s, and not at zero. How well it ranks similar crystals hasn't been tested.", "Spin–orbit coupling is left out, which can move the gradients at and beside Au and Sb. In our tests it moved some heavy elements' by next to nothing, and Bi's in Bi₂Se₃ by over half.", "Where the asymmetry is near 1, the signs and Vzz's axis say little."], "structure": {"cell": {"a": 6.211, "c": 11.985}, "sites": [["Au", "4a", 0, 0, 0], ["Ge", "4b", 0, 0, 0.5], ["Sb", "8d", 0.2481, 0.25, 0.125]], "relaxed_in": "r²SCAN+rVV10", "starting_structure": "a calculated one from the Alexandria database"}, "values": {"sites": {"Sb": {"isomer_shift_mm_per_s": -0.73, "quadrupole_coupling_mm_per_s": 5.62, "Vzz_1e21_V_per_m2": 12.8, "asymmetry": 0.98}}}, "ground_state": {"method": "r²SCAN+rVV10", "program": "dft", "energy_above_hull_meV_per_atom": 130, "magnetic_order": "none"}, "notes_on_the_results": {"notes": ["At Sb the asymmetry is so near 1 that the quadrupole coupling and Vzz have no sign.", "By Löwdin's projections, Sb's valence shell holds 1.69 s and 3.35 p electrons, of which the p orbital along the axis of Vzz holds 1.27 electrons, and the two across it 1.04 each on average. These counts move charge from anions to cations, so they compare only between sites with like neighbours, and to about 0.03 electron. In our tests such counts followed large changes of a gradient, but not always those of about 10%. In a few test crystals an s electron was worth about −19 mm/s of shift, and a p electron +1."]}, "run_times": {"this_property": ["r²SCAN+rVV10 single point with electric field gradients, 2 runs (8 atoms): 14 s (800 k-points) and 22 s (2,025 k-points) on 16 vCPUs (AMD EPYC).", "r²SCAN+rVV10 single point (8 atoms, 432 k-points): 37 s on 4 vCPUs (AMD EPYC).", "Together these used 12 vCPU-minutes."]}}